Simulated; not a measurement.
{"formula": "CrRhPt2", "space_group": "P4/mmm", "property": "relaxed structure and formation energy", "method": {"name": "r²SCAN", "program": "dft", "known_error": "On magnetic metals in our tests, it missed measured formation enthalpies by 0.08 eV per atom and volumes by 2% on average. Its competing phases and elements may have used one too. Put on one zero, their energies agreed within 0.13 meV per atom in nine of ten, but about one magnetic run in fifty ended in another state."}, "notes": ["A learned potential took the relaxation's first steps, and DFT finished it. No distortion of lower symmetry was looked for, except any that an order of spins or orbitals brings, so the crystal may be unstable against one.", "The values with spin–orbit coupling rest on a further run, with no atom moved and the spins started along c. All the others leave it out.", "The hull is built from a list of measured and predicted phases of these elements, in the same method. Most of those were relaxed by a learned potential and then loosely by DFT, which in a few left the potential's cell as it was.", "In our tests the cohesive energies of 22 transition metals missed by 0.4 eV per atom on average, and a compound carries its elements' errors in proportion.", "The states at the Fermi level are averaged over about 0.1 eV.", "The formation energy is relative to antiferromagnetic bcc Cr, fcc Rh and fcc Pt.", "Our list of phases has no other structure of this formula, so none was compared.", "r²SCAN puts the magnetic metals Cr, Fe and Co too low in energy beside many of their compounds, so one that has been made can seem unstable, most of all where that element is among its competing phases. In our tests, the formation energies of CoSb, Co₂P, Zr₂Co, HfCo₂, FeGe, FeSi and Cr₃Si lay about 0.1 to 0.2 eV per atom above measured ones, but those of Pt's alloys with Cr or Fe (CrPt₃, FePt, FePt₃ and Fe₃Pt) lay about as far below.", "r²SCAN can give a metal moments that are too large, or that the real one lacks, and can choose the wrong order."], "caution": "Some of these results are doubtful; see the notes after them.", "structure": {"cell": {"a": 3.851, "c": 3.866}, "sites": [["Cr", "1a", 0, 0, 0], ["Rh", "1c", 0.5, 0.5, 0], ["Pt", "2e", 0, 0.5, 0.5]], "relaxed_in": "r²SCAN", "before_relaxation": {"source": "a calculated one from the Open Quantum Materials Database", "space_group": "P4/mmm", "cell": {"a": 3.858, "c": 3.874}, "sites": [["Cr", "1a", 0, 0, 0], ["Rh", "1c", 0.5, 0.5, 0], ["Pt", "2e", 0, 0.5, 0.5]]}}, "values": {"formation_energy_eV_per_atom": -0.288, "energy_above_hull_meV_per_atom": 22, "cohesive_energy_eV_per_atom": 5.36, "band_gap_eV": 0.0, "states_at_fermi_level_per_eV_per_atom": 1.14, "unenhanced_sommerfeld_coefficient_mJ_per_K2_per_mol_of_atoms": 2.68, "density_g_per_cm3": 15.79, "volume_Å3_per_atom": 14.33, "magnetic_order": "ferromagnetic", "kind_of_order_is_decided_in_this_method": false, "net_moment_μB_per_formula_unit": 2.38, "formation_energy_with_spin_orbit_eV_per_atom": -0.286, "band_gap_with_spin_orbit_eV": 0.0, "states_at_fermi_level_with_spin_orbit_per_eV_per_atom": 1.12, "dimensions_of_bonding": 3, "is_polar": false, "nearest_neighbours_Å": {"Cr–Rh": 2.72, "Pt–Pt": 2.72}, "neighbours": {"Cr": "4 Rh at 2.72 Å and 8 Pt at 2.73 Å [cuboctahedron]", "Rh": "4 Cr at 2.72 Å and 8 Pt at 2.73 Å [cuboctahedron]", "Pt": "4 Pt at 2.72 Å, 4 Cr at 2.73 Å and 4 Rh at 2.73 Å [cuboctahedron]"}, "shortest_distances_of_other_pairs_Å": {"Cr–Cr": 3.85, "Rh–Rh": 3.85}, "lowest_mixture_of_other_formulas": [{"formula": "CrPt2", "space_group": "I4/mmm", "share_of_atoms": 0.75, "formation_energy_eV_per_atom": -0.413, "structure_is_from": "our own calculations"}, {"formula": "Rh", "share_of_atoms": 0.25}], "energy_above_that_mixture_meV_per_atom": 22}, "notes_on_the_results": {"notes": ["The relaxed crystal is itself among the listed phases, one from OQMD.", "The magnetic order is undecided, since the states that were compared may fill their orbitals differently."]}, "run_times": {"relaxation_and_ground_state": ["The learned potential PET-OMat, first guess at the structure, which DFT may not use (4 atoms): 11 s on 4 vCPUs (AMD EPYC).", "r²SCAN single point, 2 runs (4 atoms, spin-polarised): 7 s (150 k-points) and 15 s (686 k-points, light settings) on 4 vCPUs (AMD EPYC).", "r²SCAN single point, 2 runs (8 atoms, 9×9×9 k-mesh, spin-polarised): 26 to 28 s each on 16 vCPUs (AMD EPYC).", "r²SCAN relaxation (4 atoms, 640 k-points, spin-polarised, 5 steps): 16 s on 4 vCPUs (AMD EPYC).", "r²SCAN relaxation, 3 runs (spin-polarised, 5 steps): from 10 s (8 atoms, 7×7×7 k-mesh) to 19 s (4 atoms, 3,456 k-points) on 16 vCPUs, summing to 47 s.", "r²SCAN single point, 10 runs: from 7 s (4 atoms, 686 k-points, light settings) to 29 s (8 atoms, 9×9×9 k-mesh, spin-polarised) on 4 vCPUs (AMD EPYC), summing to 2.4 min.", "r²SCAN relaxation (8 atoms, 7×7×7 k-mesh, spin-polarised, 5 steps): 92 s on 16 vCPUs (Intel Xeon).", "r²SCAN single point with band energies (4 atoms, 3,456 k-points, bands at 333 k-points, spin-polarised): 12 s on 16 vCPUs (AMD EPYC).", "r²SCAN single point with density of states (4 atoms, 2,662 k-points, spin-polarised): 31 s on 4 vCPUs (AMD EPYC).", "r²SCAN+SOC single point with density of states (4 atoms, 2,662 k-points): 2.4 min on 16 vCPUs (AMD EPYC).", "Together these used 1.8 vCPU-hours."]}}